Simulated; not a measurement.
{"film": "amorphous Si₃N₄", "guest": "Sr", "method": "Plane-wave PAW DFT in our DFT code, at Γ, in fixed periodic cells with one added atom of the guest. Many starts were proposed by a learned potential, and r²SCAN found every structure here, with a cutoff of 330 eV, coarse grids and a held total spin. Energies are single points at those structures, with a free spin and the program's search for lower electronic states, in r²SCAN, r²SCAN+rVV10 and PBEsol at 570 eV, and in HSE06 and DD-PBE0 at 510 eV. (The cutoffs are smooth, and the program's warnings quote their upper ends, 10% higher.) Another method may prefer another site, spin or path than r²SCAN's. DD-PBE0 is PBE0 with 1/ε∞ of exact exchange, here 0.24. A full shell with a wide gap was tested for a magnetic state only in r²SCAN. There is no spin–orbit coupling, and no thermal or zero-point term. A cell's highest filled and lowest empty Kohn–Sham levels are given where they lie at the guest, shifted for its images, which can put them outside the gap.", "cells": "The film is modelled by 6 periodic cells, with no surface, which were chosen from 32 for a low energy, a wide gap and few dangling bonds. First learned NEP potentials quenched them from the melt at a median rate of about 20 K/ps and a chosen density, with springs against gas molecules, and the learned PET-MAD-S 1.6 annealed those. r²SCAN, in an earlier build of our DFT code, then aged each by keeping whichever of over 100 local disturbances lowered it, and r²SCAN+rVV10 relaxed it to zero stress. This record uses 4 of them.", "check_against_measurements": "We found no measured energy of solution or charge level to check these against. Ten ions' bonds in silica, two silicate glasses and As₂Se₃ were a mean of 3.7% from those in X-ray absorption, and mostly too long, which missed our mark of 3%. The measured ions have compensating charges nearby, which these lack, and six are in a glass of another composition.", "known_errors": "Cells scatter by a median 0.14 eV, and in 10 trials another seed's first search moved the stablest energy by a mean of 0.15 eV (each about 6% of a typical one), and at worst by 0.65 eV. In cells four times as large, 9 energies at charge +1 moved by a mean of 0.02 eV (about 1%), 16 at +2 by 0.10 eV (2%), and 10 at higher charges by 0.25 eV (5%), and at worst by 0.53 eV. About a tenth of charged sites have a potential that is centred away from the guest, and can be further off. VASP's r²SCAN, at the same structures, differed from 21 energies of solution by a mean of 0.04 eV (1.5%). A search twice as hard found a site over 0.1 eV lower for 16 of 81 charges, and ended that much higher for 3. Real films have rarer and deeper sites, and other defects, than a few small cells do, and their density may differ.", "film_alone": {"atoms_in_a_cell": {"N": 64, "Si": 48}, "density_g_per_cm3": 3.08, "r²SCAN_permittivity_at_Γ_as_a_median_of_three_cells": {"static": 8.44, "optical": 4.11}, "gap_at_Γ_eV": {"r²SCAN": 3.44, "r²SCAN+rVV10": 3.4, "PBEsol": 2.91, "HSE06": 4.31, "DD-PBE0": 4.98}, "flaws_summed_over_these_cells": {"N with 4 bonds": 14, "N with 2 bonds": 8, "Si with 5 bonds": 6}}, "definitions": "An energy of solution is that of moving one atom from its own crystal (fcc Sr, relaxed in each semilocal method on a dense mesh), or from the vacuum, to the lowest site found in a cell. Any electrons go to or from the middle of that method's gap. A real contact sets another Fermi level, and each eV higher adds the charge × 1 eV, so a negative energy needn't mean that the metal dissolves. A charge is the whole cell's, and needn't be the guest's oxidation state. Its images are corrected by Kumagai and Oba's scheme. Charges from 0 to +2 were tried. A learned potential relaxed over 100 starts in a cell, in its voids and its bonds, and at each charge r²SCAN relaxed the lowest few and some others. In cell 4 r²SCAN also started from low sites found there for Pb. In cell 1 r²SCAN also started from low sites found there for Ba. In cell 2 r²SCAN also started from low sites found there for Ca. The guest replaces no atom, so a slow reaction with the film could end lower. A charge has values only if r²SCAN leaves no loose electron, hole or spin in the film in at least half of the cells, though the film's own bonds may take up or give a pair of electrons. A level under 0 or over the gap lies in a band. Two of the film's atoms count as bonded up to 0.33 Å over their covalent radii's sum, unless both are Si, Ge, B or P and they share two or more N, O or C neighbours. A bond is listed as broken or made only if their distance also changes by over 0.5 Å, and a metal's contacts with metals, Si or Ge aren't listed.", "stablest_charge_at_mid-gap": {"r²SCAN": "0", "r²SCAN+rVV10": "0", "PBEsol": "0", "HSE06": "0", "DD-PBE0": "0"}, "its_mean_energy_of_solution_eV": {"from_its_crystal": {"r²SCAN": -2.23, "r²SCAN+rVV10": -2.52, "PBEsol": -2.33}, "from_the_free_atom": {"r²SCAN": -4.06, "r²SCAN+rVV10": -4.5, "PBEsol": -4.15, "HSE06": -3.63, "DD-PBE0": -3.65}}, "mean_charge_levels_over_the_valence_edge_eV": {"r²SCAN": {"+2/0": 1.27}, "r²SCAN+rVV10": {"+2/0": 1.27}, "PBEsol": {"+2/0": 1.06}, "HSE06": {"+2/0": 1.87}, "DD-PBE0": {"+2/0": 2.21}}, "methods_agree_on": {"the_stablest_charge": true, "the_sign_from_its_crystal": true, "the_sign_from_the_free_atom": true}, "by_charge": {"0": {"mean_from_its_crystal_eV": {"r²SCAN": -2.23, "r²SCAN+rVV10": -2.52, "PBEsol": -2.33}, "mean_from_the_free_atom_eV": {"r²SCAN": -4.06, "r²SCAN+rVV10": -4.5, "PBEsol": -4.15, "HSE06": -3.63, "DD-PBE0": -3.65}, "r²SCAN_lowest_sites": {"cell 1": {"from_its_crystal_eV": -2.55, "film's_bonds_changed": {"broken": {"Si–N": 4}, "made": {"Si–N": 3}}, "neighbours_Å": "N 2.60, N 2.63, N 2.71, N 2.82, N 2.86, N 2.91, N 2.97, N 3.04", "guest's_Bader_charge_e": 1.6, "cell's_moment_μB": 0, "atoms_within_3.6_Å_of_the_guest_xyz": "N -1.27 1.95 -1.16; N 1.85 1.58 -1.00; N 0.88 2.08 1.50; N -1.39 -2.26 -0.95; N 2.38 -1.46 0.59; N 1.01 -0.30 2.72; N 0.01 -2.52 1.57; N 0.03 0.61 -2.98; Si 1.51 -1.84 2.10; Si -2.76 1.13 -1.34; Si 1.55 2.92 0.13; Si -0.31 -3.32 0.07; N -3.31 -0.27 -0.51; Si 1.61 1.17 -2.70; Si -2.87 -1.90 -0.05; Si 1.86 1.22 2.67; N -2.66 -1.70 1.65; Si -0.58 2.61 2.38"}, "cell 2": {"from_its_crystal_eV": -0.74, "film's_bonds_changed": {"broken": {"Si–N": 5}, "made": {"Si–N": 4, "Si–Si": 1}}, "neighbours_Å": "N 2.35, N 2.51, N 2.51, N 2.51, N 2.84, N 2.87, N 2.99, N 3.16", "cell's_moment_μB": 0, "atoms_within_3.6_Å_of_the_guest_xyz": "N -0.64 1.31 1.83; N -1.76 -1.09 1.42; N 1.24 -2.16 -0.31; N 1.48 0.11 -2.03; Si -2.14 0.55 1.75; N 2.48 1.35 0.29; N -0.42 2.65 -1.02; Si 2.19 -1.44 -1.44; N -1.30 -0.71 -2.60; N -1.55 -2.67 -0.67; Si -0.03 -3.22 0.10; Si 0.21 0.05 -3.23; N -2.94 1.32 0.35; Si 2.51 1.42 -1.50; Si -2.17 2.37 -0.86; Si -0.88 -2.65 2.15; Si -2.69 -2.23 0.53; N 0.65 -1.90 2.94"}, "cell 3": {"from_its_crystal_eV": -2.48, "film's_bonds_changed": {"broken": {"Si–N": 1}, "made": {"Si–Si": 1}}, "neighbours_Å": "N 2.51, N 2.57, N 2.69, N 2.78, N 2.78, N 2.79, N 3.02, N 3.11, Si 3.18", "guest's_Bader_charge_e": 1.57, "cell's_moment_μB": 0, "atoms_within_3.6_Å_of_the_guest_xyz": "N -0.77 -0.77 -2.26; N 1.32 -1.75 1.34; N -0.89 -0.51 2.48; N -2.34 -1.50 -0.11; N -1.22 1.52 -1.99; N 1.62 1.12 -1.97; Si 0.20 0.71 -2.88; N 0.62 2.94 0.28; Si 0.05 -1.98 2.36; N 2.97 0.90 0.20; Si 0.04 0.99 3.01; Si 2.07 2.21 0.96; N 1.67 1.39 2.44; Si -2.17 0.17 -2.55; N -3.19 0.61 1.21; Si -0.27 -2.38 -2.52; N 1.32 -2.53 -2.01; Si 3.13 0.48 -1.46; N -1.02 2.23 2.52; Si -0.84 3.27 1.18; Si -1.89 -3.05 -0.17"}, "cell 4": {"from_its_crystal_eV": -3.16, "film's_bonds_changed": {"broken": {"Si–N": 4}, "made": {"Si–N": 4, "Si–Si": 1}}, "neighbours_Å": "N 2.40, N 2.66, N 2.73, N 2.79, N 2.89, N 2.96, N 3.12, N 3.21", "guest's_Bader_charge_e": 1.58, "cell's_moment_μB": 0, "atoms_within_3.6_Å_of_the_guest_xyz": "N 1.21 -0.79 1.91; N 1.22 1.65 -1.69; N -2.54 0.85 0.54; N -0.31 2.19 1.70; N -0.01 -2.30 -1.74; N -2.07 -2.11 -0.12; Si -1.74 2.40 0.69; Si 1.65 -2.25 1.24; N 2.33 -2.05 -0.33; N -1.17 2.86 -0.85; Si -0.71 -3.15 -0.41; N -2.06 -0.83 -2.49; Si -0.25 2.42 -2.29; Si 1.66 -2.29 -1.92; N 0.21 -3.28 1.03; N 2.85 1.89 0.49; Si -0.66 1.40 3.22; Si 2.34 0.61 -2.63; Si 2.01 2.92 -0.63"}}}, "+2": {"mean_from_its_crystal_eV": {"r²SCAN": -1.34, "r²SCAN+rVV10": -1.66, "PBEsol": -1.55}, "mean_from_the_free_atom_eV": {"r²SCAN": -3.17, "r²SCAN+rVV10": -3.64, "PBEsol": -3.36, "HSE06": -3.06, "DD-PBE0": -3.08}, "r²SCAN_lowest_sites": {"cell 1": {"from_its_crystal_eV": -1.65, "charge_correction_in_that_eV": 0.84, "film's_bonds_changed": {"broken": {"Si–N": 2}, "made": {"Si–N": 2}}, "neighbours_Å": "N 2.59, N 2.65, N 2.65, N 2.82, N 2.90, N 2.93, N 2.93, N 3.04", "guest's_Bader_charge_e": 1.61, "cell's_moment_μB": 0, "atoms_within_3.6_Å_of_the_guest_xyz": "N -1.19 1.94 -1.24; N 1.88 1.57 -1.01; N 0.74 2.09 1.46; N -1.33 -2.29 -0.97; N 2.44 -1.45 0.57; N 0.06 -2.48 1.55; N 1.05 -0.31 2.72; N 0.05 0.54 -2.99; Si 1.57 -1.84 2.08; Si -2.69 1.14 -1.35; N -3.22 -0.29 -0.55; Si 1.55 2.90 0.13; Si -0.21 -3.29 0.04; Si 1.61 1.16 -2.71; Si -2.81 -1.93 -0.07; Si 1.82 1.24 2.60; N -2.60 -1.69 1.64; Si -0.82 2.49 2.35"}, "cell 2": {"from_its_crystal_eV": 0.06, "charge_correction_in_that_eV": 0.96, "film's_bonds_changed": "none", "neighbours_Å": "N 2.42, N 2.59, N 2.64, N 2.64, N 2.71, N 2.77, Si 2.85, N 2.85, N 2.88, N 3.01, N 3.11", "guest's_Bader_charge_e": 1.53, "cell's_moment_μB": 0, "atoms_within_3.6_Å_of_the_guest_xyz": "N -1.91 0.53 1.39; N -1.20 -1.38 -1.83; N 2.38 0.34 -1.09; N 0.14 1.41 -2.23; N 1.63 -2.00 -0.84; N 1.30 2.45 0.09; Si 2.54 1.25 0.31; N -0.09 -0.99 2.67; N 2.25 0.24 1.78; Si -1.73 -1.06 2.12; Si 0.38 -2.04 -2.08; N -1.77 -2.28 0.85; Si 1.55 0.53 -2.56; N 0.25 1.87 2.47; Si 0.94 0.40 2.95; Si 0.50 2.93 -1.41; Si -2.44 -2.11 -0.78; Si -3.25 0.61 0.28; Si -1.50 1.95 2.43; Si 3.13 -1.18 -1.00; N 1.06 -1.00 -3.28"}, "cell 3": {"from_its_crystal_eV": -1.55, "charge_correction_in_that_eV": 0.95, "film's_bonds_changed": "none", "neighbours_Å": "N 2.40, N 2.55, N 2.62, N 2.79, N 2.84, N 3.05, N 3.07, N 3.11, Si 3.12", "guest's_Bader_charge_e": 1.56, "cell's_moment_μB": 0, "atoms_within_3.6_Å_of_the_guest_xyz": "N 1.19 -1.71 1.19; N -0.87 -0.59 -2.33; N -1.01 -0.44 2.38; N -2.39 -1.43 -0.24; N 1.59 1.16 -2.05; Si -0.08 -1.94 2.23; Si 0.29 0.57 -2.90; N 0.57 3.00 0.08; N 2.92 0.96 0.06; N 1.53 1.44 2.29; Si 1.99 2.26 0.80; Si -0.11 1.07 2.92; N -1.12 2.29 2.32; N 1.21 -2.41 -2.16; N -3.30 0.68 1.02; Si -0.39 -2.27 -2.66; Si -0.89 3.30 0.96; Si 3.14 0.52 -1.59"}, "cell 4": {"from_its_crystal_eV": -2.22, "charge_correction_in_that_eV": 0.53, "film's_bonds_changed": {"broken": {"Si–N": 5}, "made": {"Si–N": 4}}, "neighbours_Å": "N 2.37, N 2.63, N 2.66, N 2.79, N 2.87, N 2.99, N 3.09, N 3.11, N 3.23", "guest's_Bader_charge_e": 1.57, "cell's_moment_μB": 0, "atoms_within_3.6_Å_of_the_guest_xyz": "N 1.07 -0.67 2.01; N 1.34 1.59 -1.61; N -2.46 0.77 0.66; N -0.27 2.13 1.79; N 0.09 -2.38 -1.61; Si 1.65 -2.09 1.35; Si -1.68 2.35 0.77; N -1.98 -2.24 0.02; N -1.06 2.80 -0.78; N 2.42 -1.95 -0.18; N -1.97 -0.95 -2.37; Si -0.13 2.36 -2.22; Si -0.60 -3.25 -0.28; Si 1.75 -2.29 -1.73; N 2.98 1.74 0.56; N 0.36 -3.34 1.15; Si 2.46 0.53 -2.53; Si 2.14 2.81 -0.54; Si -0.54 1.28 3.30"}}}}, "charges_with_no_value": {"+1": "In r²SCAN an electron lies in the film, away from the guest, in most or all of the cells."}, "doubts": ["Some of these results are doubtful; see the notes after them."], "notes_on_the_results": {"doubts": ["No lower charge than the stablest was tried.", "At charge 0 in cell 1, the guest binds to or undoes a flaw of the cell's own (N with 2 bonds, N with 4 bonds), which may hold some of the charge, and may be rarer in a real film.", "At charge 0 in cell 2, the guest binds to or undoes a flaw of the cell's own (N with 4 bonds, Si with 5 bonds), which may hold some of the charge, and may be rarer in a real film.", "At charge 0 in cell 3, the guest binds to or undoes a flaw of the cell's own (N with 2 bonds, N with 4 bonds), which may hold some of the charge, and may be rarer in a real film.", "At charge 0 in cell 4, the guest binds to or undoes a flaw of the cell's own (N with 2 bonds, N with 4 bonds, Si with 5 bonds), which may hold some of the charge, and may be rarer in a real film.", "At charge +2 in cell 1, the guest binds to or undoes a flaw of the cell's own (N with 2 bonds, N with 4 bonds, Si with 5 bonds), which may hold some of the charge, and may be rarer in a real film.", "At charge +2 in cell 3, the guest binds to or undoes a flaw of the cell's own (N with 2 bonds), which may hold some of the charge, and may be rarer in a real film.", "At charge +2 in cell 4, the guest binds to or undoes a flaw of the cell's own (N with 2 bonds, N with 4 bonds, Si with 5 bonds), which may hold some of the charge, and may be rarer in a real film."]}, "run_times": ["the guest's starting places, by geometry alone, 4 runs: 11 to 15 s each on 4 vCPUs (AMD EPYC).", "relaxations with a learned potential, and not DFT, 24 runs (113 atoms): 3 to 38 s each on one shared H100.", "relaxations at each charge, in r²SCAN at the searches' cutoff, in our DFT code, 4 runs (113 atoms): 485 to 838 s each on 8 vCPUs (AMD EPYC).", "relaxations at each charge, in r²SCAN at the searches' cutoff, in our DFT code, 9 runs (113 atoms): 34 to 143 s each on 4 vCPUs (AMD EPYC, AMD EPYC 9755, AMD EPYC 9845, Intel Xeon).", "relaxations of the film with the guest taken out, in r²SCAN at the searches' cutoff, in our DFT code, 7 runs (112 atoms): 82 to 282 s each on 4 vCPUs (AMD EPYC, AMD EPYC 9755).", "single points in r²SCAN, with the search for lower states, in our DFT code, 6 runs (112 atoms): 63 to 188 s each on 8 vCPUs (AMD EPYC 9755, Intel Xeon).", "single points in r²SCAN, then r²SCAN+rVV10, then PBEsol, with the search for lower states, in our DFT code, 12 runs (112 to 113 atoms): 47 to 137 s each on 8 vCPUs (AMD EPYC, AMD EPYC 9755, Intel Xeon).", "single points in HSE06, then DD-PBE0, with the search for lower states, in our DFT code, 6 runs (112 to 113 atoms): 12 to 22 s each on one H200.", "single points in HSE06, then DD-PBE0, with the search for lower states, in our DFT code, 3 runs (113 atoms): 13 to 20 s each on one H100.", "single points in HSE06, then DD-PBE0, with the search for lower states, in our DFT code, 3 runs (113 atoms): 230 to 304 s each on 16 vCPUs (AMD EPYC, Intel Xeon).", "the free atom in r²SCAN, in our DFT code (1 atoms): 42 s on 8 vCPUs (AMD EPYC).", "the free atom in r²SCAN+rVV10, in our DFT code (1 atoms): 44 s on 8 vCPUs (AMD EPYC).", "the free atom in PBEsol, in our DFT code (1 atoms): 8 s on 8 vCPUs (AMD EPYC).", "the free atom in HSE06, in our DFT code (1 atoms): 36 s on 8 vCPUs (AMD EPYC).", "the free atom in DD-PBE0, in our DFT code (1 atoms): 47 s on 8 vCPUs (AMD EPYC).", "the guest's own crystal, relaxed in r²SCAN, in our DFT code (1 atoms): 41 s on 8 vCPUs (AMD EPYC).", "the guest's own crystal, relaxed in r²SCAN+rVV10, in our DFT code (1 atoms): 44 s on 8 vCPUs (AMD EPYC).", "the guest's own crystal, relaxed in PBEsol, in our DFT code (1 atoms): 12 s on 8 vCPUs (AMD EPYC)."]}